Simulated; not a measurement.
{"formula": "V8Mn", "space_group": "I4/mmm", "property": "optical response and colour of a metal", "method": {"name": "r²SCAN", "program": "dft", "known_error": "In our tests on 21 metals, its reflectance near 633 nm missed the measured one by 4 percentage points in the median, but by 19 to 28 in copper, TiN and AuAl₂, and in an earlier test by 38 in VN."}, "notes": ["The spectrum is that of independent particles, without local fields or spin–orbit coupling. The free electrons' damping isn't calculated, but taken as 0.1 eV. The transitions between bands are smeared by 0.1 eV, and their lifetimes, which would smooth peaks and dips, are left out.", "A reflectance is a flat surface's at normal incidence, and the colour is that of its mirror reflection in daylight. They and ε are means over polarisations. The film is free-standing and has that mean ε, and the sunlight is AM1.5G. The sphere is far smaller than the wavelength, and a value for a range is a mean over photon energy. The dip is the lowest clear local minimum from 390 to 750 nm, and its place is only rough.", "These are the figures of the magnetic order that is given, and can change much with that order. The plasma energy and colour can be far off if the moments are false.", "The lowest plasmon is taken as the first energy at which ε₁ rises through zero with an ε₂ under 2, or under 5 if that zero is sharp. The strongest peak of energy loss can lie far higher. Over 8 eV ε₁ often grazes zero, so the plasmon can be many eV wide, and another zero could have counted. Its energy hasn't been tested against measurement.", "The remaining notes are on the crystal's structure and ground state.", "r²SCAN can give a metal moments that are too large, or that the real one lacks, and can choose the wrong order."], "caution": "The crystal's structure or ground state is in some doubt; see the notes after the results.", "structure": {"cell": {"a": 8.902, "c": 2.936}, "sites": [["V", "8h", 0.3372, 0.3372, 0], ["V", "8i", 0.3337, 0, 0], ["Mn", "2a", 0, 0, 0]], "relaxed_in": "r²SCAN", "starting_structure": "a calculated one from the Alexandria database"}, "values": {"unscreened_plasma_energy_of_free_electrons_eV": 5.86, "least_unscreened_plasma_energy_over_polarisations_eV": 5.31, "polarisation_of_plasmon_and_onset": "along c", "lowest_plasmon_eV": 10.56, "interband_onset_eV": null, "reflectance_percent": {"450 nm": 53, "550 nm": 57, "633 nm": 58, "650 nm": 58}, "permittivity_at_633_nm": {"ε1": 1.0, "ε2": 27}, "dip_in_reflectance": {"wavelength_nm": 420, "reflectance_percent": 53}, "interband_ε2": {"0.5 eV": 67, "0.75 eV": 33, "1 eV": 21, "1.25 eV": 22, "1.5 eV": 26, "2 eV": 26, "3 eV": 23, "5 eV": 8.5}, "colour_CIELAB": {"L*": 80, "a*": -1, "b*": 3, "C*": 3}, "sunlight_absorbed_by_an_opaque_piece_percent": 37, "daylight_through_a_10_nm_film_percent": 17, "width_of_hyperbolic_range_eV": 0.0, "absorption_of_a_small_sphere_in_water_um2_per_um3": {"400 to 700 nm": 10, "700 to 1350 nm": 4.9}, "mean_interband_ε2_from_800_to_2500_nm": 30}, "ground_state": {"method": "r²SCAN", "program": "dft", "energy_above_hull_meV_per_atom": 14, "magnetic_order": "ferrimagnetic", "kind_of_order_is_decided_in_this_method": false}, "notes_on_the_results": {"notes": ["The free electrons' plasma energy is 5.86 eV (5.3 across c and 6.8 along c). The plasmon is given for light polarised along c, where the crystal conducts best. That polarisation's ε₁ first rises through zero at 1.44 eV, but with an ε₂ of 25 that is too damped to count as a plasmon. The lowest zero that is sharp, or has little loss, is the plasmon at 10.56 eV.", "Up to 8 eV, the mean ε₂ of the transitions between bands has local peaks of 28 at 1.7 eV, 29 at 3.6 eV and 6.5 at 7.3 eV. For light polarised along c, the ε₂ of the transitions between bands is already over 1 at 0.3 eV, the lowest energy that is looked at, so no onset is given. A clear window, in which it stays under 1 just above the plasmon, is looked for only where the plasmon lies under 5 eV.", "At 633 nm, by axis, ε is 1.6 + 27i across c and −0.20 + 27i along c.", "The absorption of a small sphere of it in water has no strong, clear peak between 0.5 and 5 eV, but rises to 30 μm² per μm³ by 5 eV. The sphere's plasmon needs ε₁ near −3.5 and a small ε₂.", "From 2.24 eV to 2.55 eV, ε₁ is negative for one polarisation and positive for another, and that is the widest of several such stretches. But to count as hyperbolic it has to be larger in size than ε₂ in both, and no such range is 0.05 eV wide. Within that stretch it comes nearest at 2.44 eV, where ε is 1.5 + 24i across c and −0.48 + 24i along c.", "The remaining notes are on the crystal's structure and ground state.", "The magnetic order is undecided, since the lowest states are too close to rank with confidence."]}, "run_times": {"this_property": ["r²SCAN single point with independent-particle optics (9 atoms, 768 k-points, 384-point k-mesh for the optics, 146 bands, k·p interpolation between the k-points, spin-polarised): 3.1 min on 4 vCPUs (AMD EPYC)."]}}